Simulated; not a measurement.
{"formula": "RhIrO4", "space_group": "Cmmm", "property": "magnetic moments under pressure", "method": {"name": "r²SCAN, from cells of slightly less and more volume with the shape and atoms relaxed, at 0 K", "program": "dft", "known_error": "In our tests of r²SCAN on three strongly magnetic metals, the net moment's fall with pressure was within 12% of the measured one in two of them, but three times too small in YFe₂, and in 29 crystals whose d ln m/d ln V was 1 or more, another meta-GGA found no magnetic order in half, and typically differed by a factor of two in the rest."}, "notes": ["The values leave out spin–orbit coupling.", "The remaining notes are on the crystal's structure and ground state.", "Without a U, r²SCAN can turn an insulating oxide or halide with moments into a metal.", "r²SCAN can give a metal moments that are too large, or that the real one lacks, and can choose the wrong order."], "caution": "The crystal's structure or ground state is in some doubt; see the notes after the results.", "structure": {"cell": {"a": 6.323, "b": 6.377, "c": 3.127}, "sites": [["Rh", "2a", 0, 0, 0], ["Ir", "2c", 0.5, 0, 0.5], ["O", "4h", 0.1956, 0, 0.5], ["O", "4i", 0, 0.31, 0]], "relaxed_in": "r²SCAN", "starting_structure": "a calculated one from the Open Quantum Materials Database"}, "values": {"log_moment_slope_with_log_volume": 3.01, "hydrostatic_bulk_modulus_GPa": 271}, "ground_state": {"method": "r²SCAN", "program": "dft", "energy_above_hull_meV_per_atom": 0, "magnetic_order": "antiferromagnetic", "kind_of_order_is_decided_in_this_method": false}, "notes_on_the_results": {"notes": ["With 2% less and more volume (steps of 0.02 in ln V), and the shape and atoms relaxed, in the same magnetic order, the pressure changes by +5.69 and −5.16 GPa, which is a bulk modulus of 271 GPa. Each 1% of volume changes a by 0.38%, b by 0.43% and c by 0.18%.", "The integral of the spin density's size, which is 0.09 μB per atom, changes by −5.88% when squeezed and by +6.15% when stretched, so d ln m/d ln V is 3.01.", "The remaining notes are on the crystal's structure and ground state.", "The crystal's relaxation began in space group P2/m with 6 atoms in the primitive cell, and ended within 0.03 Å of the higher symmetry of space group Cmmm.", "The magnetic order is undecided, since the lowest states are too close to rank with confidence.", "Spin–orbit coupling takes the ground state's largest spin moment from 0.21 to 0.12 μB."]}, "run_times": {"this_property": ["r²SCAN relaxation in a fixed cell, 7 runs (12 atoms, 702 k-points, spin-polarised): from 42 s to 1.8 min (both of those: 4 steps) on 16 vCPUs, summing to 7.2 min."]}}